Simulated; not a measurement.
{"formula": "Fr2MnS2", "space_group": "Ibam", "property": "magnetic ordering temperature, exchange couplings and magnons", "method": {"name": "r²SCAN linear response, with a classical Monte Carlo", "program": "The DFT code and UppASD 6.0.2"}, "notes": ["The spins are turned slightly, with all the electrons free to relax, and the energy is mapped on E = −Σ J e·e over pairs of unit vectors, so a positive J favours parallel spins.", "The magnons are from linear spin-wave theory without anisotropy.", "The Curie–Weiss temperature is much rougher than an ordering temperature, and can have the wrong sign where couplings compete.", "A coupling's neighbours are the number of such pairs that an atom of its first site has, on average.", "With the same couplings, quantum spins S would have mean-field and Curie–Weiss temperatures (S + 1)/S times as large as these classical ones.", "The values leave out spin–orbit coupling.", "The remaining notes are on the crystal's structure and ground state.", "Nearly all the compounds of Fr from which the hull is built are copies of like elements' compounds, so a missing competing phase is likelier than usual.", "Without a U, the gap in r²SCAN+rVV10 of a compound with moments on an open d shell can be several times too narrow.", "r²SCAN+rVV10 can choose the wrong magnetic order, or give one to a crystal that really has none."], "caution": "Some of these results are doubtful; see the notes after them.", "structure": {"cell": {"a": 7.415, "b": 14.113, "c": 6.385}, "sites": [["Fr", "8j", 0.1626, 0.3477, 0], ["Mn", "4a", 0, 0, 0.25], ["S", "8j", 0.1732, 0.0922, 0]], "relaxed_in": "r²SCAN+rVV10", "starting_structure": "a guess, made by putting other elements into another crystal's structure, with its cell estimated from like compounds, by learned potentials and a fit to DFT's volumes"}, "values": {"neel_temperature_K": null, "mean_field_temperature_K": 586, "curie_weiss_temperature_K": -609, "model_keeps_the_order": true, "magnon_bandwidth_meV": 61, "fastest_magnon_speed_km_per_s": 30, "slowest_magnon_speed_km_per_s": 0.71, "mean_spins_with_what_they_induce_μB": {"Mn": 4.87}, "chief_couplings": [{"pair": "Mn–Mn", "distance_Å": 3.19, "neighbours": 2, "spins": "opposed", "J_meV": -76.8}, {"pair": "Mn–Mn", "distance_Å": 6.39, "neighbours": 2, "spins": "parallel", "J_meV": -1.4}, {"pair": "Mn–Mn", "distance_Å": 8.59, "neighbours": 8, "spins": "opposed", "J_meV": -0.06}]}, "ground_state": {"method": "r²SCAN+rVV10", "program": "dft", "energy_above_hull_meV_per_atom": 0, "magnetic_order": "antiferromagnetic"}, "notes_on_the_results": {"notes": ["In this calculation it is an insulator.", "All of one atom's couplings add up to: Mn +151 meV. In such a sum each counts as positive where it favours this order. The model fades them out between 7 and 14 Å, and each sum is of the faded ones, though the chief couplings are given whole. In the model, parallel spins lie 155 meV per spin above this order, with the structure held.", "In the model this order is stable against every small turn, so no spiral, canting or other order lies lower.", "In a classical Monte Carlo (UppASD) it orders at 35 K, against 586 K in mean field. Its couplings of over a twentieth of the strongest join the spins only into chains. The Monte Carlo's figure then rests on what little holds the order together, and on the shape of the sample that was simulated, so it isn't given as a value. Whether and where the real crystal orders would also depend on quantum fluctuations and on the anisotropy, which is left out.", "The response is on a k-mesh of 24 points, with a smearing of 0.05 eV.", "For Cr, Mn, Fe and Ni, r²SCAN's couplings are usually too strong (judging by Alaei et al., arXiv:2504.15764). Classical spins order too low, which partly hides that in the temperature."]}, "run_times": {"this_property": ["r²SCAN single point (20 atoms, 24 k-points, spin-polarised, light settings): 62 s on 4 vCPUs (Intel Xeon).", "r²SCAN single point with exchange couplings (20 atoms, 24 k-points, spin-polarised): 3.1 min on 16 vCPUs (Intel Xeon).", "UppASD, classical Heisenberg Monte Carlo temperature scan with the model's ground state and spin waves (4 spins and 124 couplings per cell, supercells of some thousands of spins): 2.6 min on 2 vCPUs (AMD EPYC).", "Together these used 59 vCPU-minutes."]}}